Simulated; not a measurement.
{"formula": "La10Os2I15", "space_group": "P-1", "property": "Bader charges", "method": {"name": "r²SCAN+rVV10, with Bader's analysis of the density", "program": "our DFT code", "known_error": "In our tests on over 100 crystals, our DFT code's and VASP's mean charges of an element differed by 0.01 e in the median, and by about 0.3 e at most, in perchlorates, where our DFT code's match a calculation with all the electrons."}, "notes": ["Sites are numbered by element in the order of the structure's list, and are given only where an element's atoms differ by 0.05 e or more.", "A Bader charge is not an oxidation state: in a salt it's usually smaller, and in an alloy it also counts how the atoms share the space.", "Our own script averages the atoms' charges, and gives any maximum of the density on a bond between two like atoms of a non-metal or metalloid to those atoms.", "The values leave out spin–orbit coupling.", "The remaining notes are on the crystal's structure and ground state.", "r²SCAN+rVV10 can choose the wrong magnetic order, or give one to a crystal that really has none."], "caution": "The crystal's structure or ground state is in some doubt; see the notes after the results.", "values": {"mean_charges_e": {"La": 1.54, "Os": -2.46, "I": -0.7}, "charges_of_unlike_sites_e": {"La1": 1.62, "La2": 1.49, "La3": 1.52, "La4": 1.54, "La5": 1.51, "I1": -0.74, "I2": -0.71, "I3": -0.69, "I4": -0.68, "I5": -0.71, "I6": -0.69, "I7": -0.69, "I8": -0.68}, "mean_basin_volumes_Å3": {"La": 24.5, "Os": 38.0, "I": 50.7}}, "structure": {"cell": {"a": 10.049, "b": 11.04, "c": 11.739, "alpha": 91.45, "beta": 114.01, "gamma": 110.51}, "sites": [["La", "2i", 0.1956, 0.5898, 0.7189], ["La", "2i", 0.2627, 0.9126, 0.9429], ["La", "2i", 0.3333, 0.2519, 0.1797], ["La", "2i", 0.4152, 0.9531, 0.6727], ["La", "2i", 0.4768, 0.2946, 0.9081], ["Os", "2i", 0.4673, 0.8245, 0.8794], ["I", "1a", 0, 0, 0], ["I", "2i", 0.076, 0.353, 0.2356], ["I", "2i", 0.1105, 0.7034, 0.4606], ["I", "2i", 0.1578, 0.058, 0.6961], ["I", "2i", 0.2265, 0.4096, 0.943], ["I", "2i", 0.2828, 0.7586, 0.1847], ["I", "2i", 0.3512, 0.1141, 0.4214], ["I", "2i", 0.4063, 0.4565, 0.6547]], "relaxed_in": "r²SCAN+rVV10", "starting_structure": "a calculated one from the Materials Project"}, "ground_state": {"method": "r²SCAN+rVV10", "program": "our DFT code", "energy_above_hull_meV_per_atom": 0, "magnetic_order": "ferromagnetic", "kind_of_order_is_decided_in_this_method": false}, "notes_on_the_results": {"notes": ["The remaining notes are on the crystal's structure and ground state.", "The magnetic order is undecided, since a rougher run with opposed spins, which are slight within the atomic spheres, ended near or below parallel spins and wasn't followed up.", "The ground state's band edges weren't searched for again with spin–orbit coupling, so its gap with that may be too wide.", "In r²SCAN+rVV10, a gap as narrow as this crystal's is often half the real one, or less."]}, "run_times": {"this_property": ["Our DFT code, r²SCAN+rVV10 single point with Bader charges (27 atoms, 96 k-points, spin-polarised): 14 min on 16 vCPUs (Intel Xeon)."]}}